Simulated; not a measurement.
{"formula": "BaLa2ZnO5", "space_group": "I4/mcm", "property": "relaxed structure and ground state", "method": {"name": "PBEsol", "program": "dft", "in_general": "The crystal is relaxed with density functional theory in a plane-wave PAW code, using PBEsol, a GGA functional, with spin. DFT starts from a learned potential's guess (PET-MAD or PET-OMat) where that lies near the starting structure, and from the starting structure too where the guess goes far. A few collinear magnetic orders are tried wherever a moment survives, and the relaxation keeps the starting symmetry unless such an order lowers it. All this is at 0 K, for perfectly ordered crystals, without zero-point energy, spin–orbit coupling, a Hubbard U or long-range dispersion forces."}, "structure": {"cell": {"a": 6.837, "c": 11.515}, "sites": [["Ba", "4a", 0, 0, 0.25], ["La", "8h", 0.1738, 0.6738, 0], ["Zn", "4b", 0, 0.5, 0.25], ["O", "4c", 0, 0, 0], ["O", "16l", 0.1463, 0.6463, 0.3664]], "relaxed_in": "PBEsol", "starting_structure": "a measured one from the Crystallography Open Database", "before_relaxation": {"space_group": "I4/mcm", "cell": {"a": 6.91, "c": 11.598}, "sites": [["Ba", "4a", 0, 0, 0.25], ["La", "8h", 0.1737, 0.6737, 0], ["Zn", "4b", 0, 0.5, 0.25], ["O", "4c", 0, 0, 0], ["O", "16l", 0.1452, 0.6452, 0.3643]]}}, "values": {"volume_Å3_per_atom": 14.95, "density_g_per_cm3": 6.92, "formation_energy_eV_per_atom": -2.874, "band_gap_eV": 3.05, "least_direct_gap_eV": 3.36, "magnetic_order": "none"}, "measured": ["Measured at an unlisted temperature: a = 6.910 Å and c = 11.598 Å (Kaduk et al., Journal of Research of the National Institute of Standards and Technology, 1999; COD 6000290). The relaxed volume is 2.8% smaller. In the measured cell, the relaxed fractional coordinates put every atom within 0.03 Å of its measured place."], "notes_on_the_results": {"notes": ["Relaxed BaLa₂ZnO₅: space group I4/mcm, 18 atoms in the primitive cell, 14.95 Å³ per atom, 6.92 g/cm³", "Neighbours: Ba has 10 O (2 at 2.88 and 8 at 2.94 Å). La has 8 O (2 at 2.32, 2 at 2.53 and 4 at 2.68 Å). Zn has 4 O at 1.95 Å [ZnO₄ tetrahedron, angles 93 to 118°]. O1 has 4 La at 2.53 Å and 2 Ba at 2.88 Å. O2 has 1 Zn at 1.95 Å, 3 La (1 at 2.32 and 2 at 2.68 Å) and 2 Ba at 2.94 Å. The shortest La–Zn distance is 3.33 Å, La–La 3.36 Å, Ba–Zn 3.42 Å and Ba–La 3.83 Å.", "Formation energy: −2.874 eV per atom, from bcc Ba (space group Im-3m), double hcp La (space group P6_3/mmc), hcp Zn (space group P6_3/mmc) and O₂ molecules.", "Magnetism: no moments survive from a start with parallel spins.", "Band gap (PBEsol): 3.05 eV, indirect, from Γ to the zone-boundary point k = (0, 0, 1). The least direct gap is 3.36 eV, at a point near k = (0, 0, 0.5). Here k is in the reciprocal axes of the conventional cell."]}, "run_times": {"this_calculation": ["PBEsol single point, 2 runs (18 atoms): 11 s (32 k-points, spin-polarised) and 11 s (144 k-points) on 4 vCPUs (Intel Xeon).", "PBEsol relaxation (18 atoms, 32 k-points, 6 steps): 11 s on 4 vCPUs (Intel Xeon).", "PBEsol single point with band energies, 2 runs (18 atoms, 32 k-points): 6 s (bands at 12 k-points) and 11 s (bands at 42 k-points) on 4 vCPUs (AMD EPYC).", "Together these used 3.3 vCPU-minutes."]}}